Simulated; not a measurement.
{"formula": "Au5In", "space_group": "Cmmm", "property": "plasma frequency and Fermi velocity", "method": {"name": "r²SCAN", "program": "The DFT code and BoltzTraP2 26.3.1", "known_error": "In our tests on 28 metals, its plasma frequencies missed the measured ones by 13% in the median and were mostly too high, most of all in the magnets Fe and FeSn, at 1.7 and 2.6 times the measured."}, "notes": ["BoltzTraP2 interpolated the bands from 2142 irreducible k-points. The sums over the Fermi surface are at 300 K, without spin–orbit coupling. The plasma frequency is Drude's, unscreened. All electrons are taken to have one mean free path λ, which isn't calculated. Correlations that make electrons heavier are left out."], "caution": "The crystal's structure or ground state is in some doubt; see the notes after the results.", "values": {"plasma_frequency_eV": 7.8, "rms_fermi_velocity_1e5_m_per_s": 12.1, "resistivity_times_mean_free_path_1e-16_ohm_m2": 10.1, "lowest_plasma_frequency_eV": 7.4, "highest_plasma_frequency_eV": 8.12, "resistivity_times_mean_free_path_along_best_axis_1e-16_ohm_m2": 9.18, "resistivity_times_mean_free_path_along_worst_axis_1e-16_ohm_m2": 11.3}, "structure": {"cell": {"a": 4.149, "b": 12.497, "c": 4.186}, "sites": [["Au", "2a", 0, 0, 0], ["Au", "4i", 0, 0.3312, 0], ["Au", "4j", 0, 0.1648, 0.5], ["In", "2c", 0.5, 0, 0.5]], "relaxed_in": "r²SCAN", "starting_structure": "a calculated one from the Alexandria database"}, "ground_state": {"method": "r²SCAN", "program": "dft", "energy_above_hull_meV_per_atom": 6, "magnetic_order": "none"}, "notes_on_the_results": {"notes": ["The plasma frequency is 8.12 eV along a, 7.86 along c and 7.40 along b, with a root mean square of 7.80. On their own k-mesh, these sums have 0.29 states per eV and atom at the Fermi level.", "The resistivity times λ is 9.18 × 10⁻¹⁶ Ω m² along a, 9.95 along c and 11.3 along b, with a harmonic mean of 10.1.", "The remaining notes are on the crystal's structure and ground state.", "The crystal's relaxation began in space group P2/m with 6 atoms in the primitive cell, and ended within 0.03 Å of the higher symmetry of space group Cmmm.", "Another structure of this formula, one from Alexandria in space group R32, lies 6 meV per atom below the crystal."]}, "run_times": {"this_property": ["r²SCAN single point with band energies (6 atoms, 400 k-points, bands at 132 k-points): 21 s on 4 vCPUs (Intel Xeon).", "r²SCAN single point with band energies, 7 runs (6 atoms, 400 k-points): from 6 s to 27 s (both of those: bands at 320 k-points) on 16 vCPUs, summing to 82 s.", "BoltzTraP2, band interpolation and Boltzmann transport, 4 runs (6 atoms, 4 bands): from 9 s (132 irreducible k-points) to 23 s (2,142 irreducible k-points) on 4 vCPUs (Intel Xeon), summing to 52 s.", "Together these used 27 vCPU-minutes."]}}